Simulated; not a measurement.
{"formula": "La4Cu6MnS10", "space_group": "P-1", "property": "relaxed structure and ground state", "method": {"name": "LDA", "program": "dft", "in_general": "The crystal is relaxed with density functional theory in a plane-wave PAW code, using LDA, the local density approximation, with spin. DFT starts from a learned potential's guess (PET-MAD or PET-OMat) where that lies near the starting structure, and from the starting structure too where the guess goes far. A few collinear magnetic orders are tried wherever a moment survives, and the relaxation keeps the starting symmetry unless such an order lowers it. All this is at 0 K, for perfectly ordered crystals, without zero-point energy, spin–orbit coupling, a Hubbard U or long-range dispersion forces.", "caveats": ["Its PAW files were made for PBE, and in tests two programs' LDA formation energies typically differed by 0.01 eV per atom, and by 0.02 in oxides."]}, "structure": {"cell": {"a": 6.395, "b": 7.157, "c": 8.629, "alpha": 83.3, "beta": 74.18, "gamma": 89.83}, "sites": [["La", "2i", 0.2256, 0.4261, 0.6752], ["La", "2i", 0.4439, 0.0887, 0.2526], ["Cu", "2i", 0.0494, 0.834, 0.546], ["Cu", "2i", 0.1736, 0.4072, 0.0744], ["Cu", "2i", 0.2674, 0.7132, 0.154], ["Mn", "1a", 0, 0, 0], ["S", "2i", 0.0202, 0.921, 0.2828], ["S", "2i", 0.1883, 0.4132, 0.3326], ["S", "2i", 0.1735, 0.6943, 0.9185], ["S", "2i", 0.3748, 0.205, 0.9283], ["S", "2i", 0.4068, 0.7718, 0.4986]], "relaxed_in": "LDA", "starting_structure": "a measured one from the Crystallography Open Database", "before_relaxation": {"space_group": "P-1", "cell": {"a": 6.608, "b": 7.325, "c": 8.784, "alpha": 83.46, "beta": 74.4, "gamma": 90}, "sites": [["La", "2i", 0.2226, 0.4264, 0.6741], ["La", "2i", 0.4391, 0.0902, 0.2543], ["Cu", "2i", 0.0617, 0.8378, 0.5549], ["Cu", "2i", 0.1653, 0.4006, 0.0739], ["Cu", "2i", 0.2822, 0.6996, 0.1607], ["Mn", "1a", 0, 0, 0], ["S", "2i", 0.028, 0.9134, 0.2838], ["S", "2i", 0.182, 0.4085, 0.3344], ["S", "2i", 0.1878, 0.6903, 0.9166], ["S", "2i", 0.3669, 0.199, 0.9267], ["S", "2i", 0.4161, 0.7692, 0.4976]]}}, "values": {"volume_Å3_per_atom": 17.96, "density_g_per_cm3": 5.78, "formation_energy_eV_per_atom": -1.244, "band_gap_eV": 0.9, "least_direct_gap_eV": 0.94, "magnetic_order": "antiferromagnetic", "net_spin_moment_μB_per_formula_unit": 0.0, "largest_atomic_spin_moment_μB": 3.96}, "measured": ["Measured at an unlisted temperature: a = 6.608 Å, b = 7.325 Å, c = 8.784 Å, α = 83.46°, β = 74.40° and γ = 90.00° (Ijjaali et al., Journal of Solid State Chemistry 172, 127, 2003; COD 1531571). The relaxed volume is 7.2% smaller. In the measured cell, the relaxed fractional coordinates put every atom within 0.16 Å of its measured place."], "notes_on_the_results": {"notes": ["Relaxed La₄Cu₆MnS₁₀: space group P-1, 21 atoms in the primitive cell, 17.96 Å³ per atom, 5.78 g/cm³", "Neighbours: La1 has 7 S at 2.82 to 3.04 Å, 5 Cu at 3.19 to 3.59 Å, 1 Mn at 3.88 Å and 1 La at 4.01 Å [1 more S at 3.74 Å]. La2 has 7 S at 2.82 to 2.97 Å and 4 Cu at 3.21 to 3.40 Å [1 more S at 3.94 Å]. Cu1 has 4 S at 2.26 to 2.39 Å, 1 Cu at 2.55 Å and 3 La (1 at 3.24, 1 at 3.31 and 1 at 3.40 Å) [CuS₄ tetrahedron, angles 102 to 116°]. Cu2 has 4 S (1 at 2.21, 1 at 2.26 and 2 at 2.32 Å), 1 Cu at 2.49 Å, 3 La (1 at 3.19, 1 at 3.34 and 1 at 3.36 Å) and 1 Mn at 3.31 Å [1 more Cu at 3.08 Å]. Cu3 has 4 S at 2.26 to 2.46 Å, 1 Cu at 2.49 Å, 1 Mn at 3.08 Å and 2 La at 3.20 and 3.21 Å [CuS₄ tetrahedron, angles 103 to 120°]. Mn has 6 S (2 at 2.48, 2 at 2.54 and 2 at 2.70 Å) [MnS₆ octahedron, angles 84 to 96°]. S1 has 3 Cu (1 at 2.32, 1 at 2.34 and 1 at 2.39 Å), 1 Mn at 2.48 Å and 2 La at 2.88 and 2.90 Å. S2 has 3 Cu (1 at 2.26, 1 at 2.29 and 1 at 2.46 Å) and 3 La (1 at 2.88, 1 at 2.90 and 1 at 3.04 Å). S3 has 3 Cu (1 at 2.29 and 2 at 2.32 Å), 1 Mn at 2.54 Å and 2 La at 2.85 and 2.96 Å. S4 has 2 Cu at 2.21 and 2.26 Å (113° apart), 1 Mn at 2.70 Å and 3 La (1 at 2.82, 1 at 2.92 and 1 at 2.97 Å). S5 has 1 Cu at 2.26 Å and 4 La at 2.82 to 2.89 Å. The shortest La–Mn distance is 3.73 Å.", "Formation energy: −1.244 eV per atom, from double hcp La (space group P6_3/mmc), fcc Cu (space group Fm-3m), α-Mn (space group I-43m) and orthorhombic S₈ (space group Fddd).", "Magnetism: antiferromagnetic, with no net moment. Spins are opposed in all of the Mn–Mn pairs at 6.40 Å and in all at 7.16 Å. The spins form alternating (111) layers, 4.6 Å apart. The moments within atomic spheres, whose radii are about 0.4 of each atom's shortest bond and so grow with it, are Mn ±3.96 μB. With these spins parallel, the net moment is 5.00 μB per formula unit, which counts the spin outside the spheres too.", "This is the lowest state found from eight collinear starts. On the structure relaxed from parallel spins, rougher runs with fewer k-points give the states these energies in meV per Mn, by the share of Mn–Mn pairs that are opposed: this order (all at 6.40 Å, all at 7.16 Å and all at 8.63 Å), −15.6; none at 6.40 Å, all at 7.16 Å and all at 8.63 Å, −14.3; all at 6.40 Å, none at 7.16 Å and all at 8.63 Å, −11.9; all at 6.40 Å, all at 7.16 Å and none at 8.63 Å, −11.1; parallel, 0. With the full k-points, and relaxed only where that promised a gain, this state lies 16.0 meV per Mn below parallel spins. Relaxing this order promised next to no gain, so its structure is the one to which the parallel start relaxed. The list leaves out further states, from −10.2 up.", "Band gap (LDA): 0.90 eV, indirect. The least direct gap is 0.94 eV. That is in the zone of the magnetic cell, which is twice as large as the crystal's primitive cell and folds its bands."]}, "run_times": {"this_calculation": ["The learned potential PET-OMat, first guess at the structure, which DFT may not use (21 atoms): 13 s on 4 vCPUs (AMD EPYC).", "LDA single point (21 atoms, 30 k-points, spin-polarised): 51 s on 4 vCPUs (Intel Xeon).", "LDA single point, 16 runs (spin-polarised): from 7 s (21 atoms, 36 k-points, light settings) to 61 s (42 atoms, 18 k-points, light settings) on 16 vCPUs, summing to 6.5 min.", "LDA relaxation (21 atoms, 48 k-points, spin-polarised, 6 steps): 25 s on 16 vCPUs (AMD EPYC).", "LDA single point with band energies, 3 runs (42 atoms, 60 k-points, spin-polarised): from 2.1 min (bands at 68 k-points) to 2.8 min (bands at 126 k-points) on 16 vCPUs (AMD EPYC), summing to 7.6 min.", "Together these used 3.9 vCPU-hours."]}}